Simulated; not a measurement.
{"formula": "YOF", "space_group": "P4/nmm", "property": "point defect", "of": {"defect": "Y vacancy"}, "method": {"name": "r²SCAN supercell at one k-point, searched from several starting structures in PBEsol, corrected for its size, and set against HSE06's band edges", "program": "VASP 6.6.1, with our DFT code for the band edges and the permittivity, and pydefect 0.10.1 for the correction", "known_error": "This sort of defect wasn't checked systematically, but donors' levels deeper than 0.1 eV were 0.4 eV from measured ones on average, and anion vacancies' 0.6 eV, and localised holes were up to 0.8 eV too deep; formation energies were 0.5 eV off for Schottky and Frenkel pairs, nearly all in halides, and a like calculation of neutral oxygen vacancies was 0.8 eV off."}, "notes": ["Charges from +3 to −3 were calculated, in a supercell of 60 atoms whose images lie 10.2 Å apart. There, at one mean-value k-point, away from Γ, VASP relaxed 48 defect structures with PBEsol, and then, with r²SCAN, the best at each charge that the defect held. A relaxation stops, often at its first step in the second functional, once it is predicted to gain under 4 meV more in the first or 8 meV in the second, and that gain is counted. One that runs out of steps may have up to 50 meV left. The size correction (after Kumagai and Oba) uses a static permittivity of 9.2 to 15.8 by axis.", "The remaining notes are on the crystal's structure and ground state.", "A real form can lie above another if it is made at high pressure or temperature. DFT can also misrank two forms, as r²SCAN puts rutile above anatase, and hcp Co above bcc.", "The gap in r²SCAN is typically 20 to 30% too narrow, by our tests."], "caution": "Some of these results are doubtful; see the notes after them.", "structure": {"origin_choice": 2, "cell": {"a": 3.833, "c": 5.45}, "sites": [["Y", "2c", 0.25, 0.25, 0.2113], ["O", "2a", 0.75, 0.25, 0], ["F", "2b", 0.75, 0.25, 0.5]], "relaxed_in": "r²SCAN", "starting_structure": "a calculated one from the Materials Project"}, "values": {"host_band_gap_eV": 6.64, "stable_charges": null, "transition_levels": [{"charges": "+3/+2", "above_valence_band_eV": 0.74, "below_conduction_band_eV": 5.89}, {"charges": "+2/+1", "above_valence_band_eV": null, "below_conduction_band_eV": null}, {"charges": "+1/0", "above_valence_band_eV": null, "below_conduction_band_eV": null}, {"charges": "0/-1", "above_valence_band_eV": null, "below_conduction_band_eV": null}, {"charges": "-1/-2", "above_valence_band_eV": null, "below_conduction_band_eV": null}, {"charges": "-2/-3", "above_valence_band_eV": 2.29, "below_conduction_band_eV": 4.34, "kind": "hole localised at the defect"}], "formation_energy_with_fermi_level_at_valence_band_top_eV": {"+3": 1.61, "+2": 2.36, "+1": null, "0": 5.23, "-1": null, "-2": 8.72, "-3": 11.02}, "formation_energy_with_fermi_level_in_mid_gap_eV": 1.06, "growth_for_these_energies": {"favours_the_defect": "most", "chemical_potentials_from_elements_at_0_K_eV": {"Y": -8.13}, "in_equilibrium_with": ["O₂ gas at 1000 K and 1 bar", "solid Y₃O₂F₅ (structure by analogy)"]}, "opposite_growth": {"chemical_potentials_from_elements_at_0_K_eV": {"Y": 0.0}, "in_equilibrium_with": ["elemental Y"], "adds_to_formation_energy_eV": 8.13}, "unpaired_electrons": {"+3": 0, "+2": 1, "+1": 0, "0": 1, "-1": 0, "-2": 1, "-3": 0}, "capture_of_a_carrier": {"charge_before": -2, "captures": "electron", "zero_phonon_line_eV": 4.34, "relaxation_energy_eV": 1.41, "mean_phonon_energy_meV": 49, "huang_rhys_factor": 28.9, "classical_barrier_to_nonradiative_capture_eV": 1.53, "emission_peak_if_radiative_eV": 2.94, "emission_width_at_300_K_eV": 0.72}}, "ground_state": {"method": "r²SCAN", "program": "our DFT code", "energy_above_hull_meV_per_atom": 17, "magnetic_order": "none"}, "notes_on_the_results": {"notes": ["Aligned by the mean electrostatic potential, HSE06's valence-band top lies 0.73 eV below r²SCAN's, and its conduction-band bottom 0.34 eV above r²SCAN's, whose gap is 5.57 eV with the supercell's settings. Unless it is said below, a deep level stays put while those edges move, so its depth changes by that edge's shift.", "The charges' crossing (0/−3) lies 1.93 eV above the valence-band top. At the level (−2/−3) the hole is localised on a single O (one with 3 Y neighbours). Its energy is taken from the orbital that it empties, in the distorted cell with that orbital filled, since r²SCAN would spread it out, and moves with the valence-band top from r²SCAN to HSE06.", "At a charge of −3, its 4 nearest O (at first 2.24 Å away) move about 0.25 Å outwards, and its 4 nearest F (at first 2.48 Å away) move about 0.3 Å outwards. At a charge of 0, with one unpaired electron and 82% of the atoms' spin on two O, one O atom nearby moves 1.0 Å towards the site, and then has 1 O at 1.36 Å. At a charge of +2, with one unpaired electron and 68% of the atoms' spin on two O, one O atom nearby moves 2.5 Å, into the empty site, and then has 2 O at 1.36 Å. At a charge of +3, one O atom nearby moves 2.0 Å, into the empty site, and then has 2 O at 1.34 to 1.49 Å, while one other O atom moves 1.5 Å towards the site, and 4 atoms have between them formed 3 O–O bonds of 1.34 to 1.51 Å. At a charge of −2 the defect has the localised hole. 70% of its orbital is on one O. The O's 3 bonds to Y, of 2.13 Å, lengthen by between 0.13 and 0.18 Å.", "At a charge of +1 it or the atoms near it can rearrange, but the best such structure that was found misses being stable by 0.15 eV where it comes nearest: one O atom nearby moves 1.3 Å, and then has 1 O at 1.43 Å, while one other O atom moves 1.2 Å towards the site, and 3 atoms have between them formed 2 O–O bonds of 1.43 to 1.50 Å.", "At a charge of −2 the defect can capture an electron from the conduction-band bottom, which frees 4.34 eV. The atoms then move, by 2.5 amu^½ Å in mass-weighted distance, and give 1.41 eV to phonons, so the emission peaks at 2.94 eV. Of that relaxation, 0.49 eV is the correction for the cell's size, mostly for the ions' polarisation beyond it. The motion and its forces are only those within the cell. By the forces that set off that motion, the phonons' mean energy is 49 meV, and so the Huang–Rhys factor is 29. That makes the band 0.62 eV wide at half its height in the cold, and 0.72 eV at 300 K. The two states' parabolas cross 1.5 eV up, which is the classical barrier to capture without light. Any error in HSE06's gap passes into these energies. Stiff modes rule the phonons' mean energy, so the Huang–Rhys factor is a lower bound. The electron is taken from its band's edge, though by this method it first traps itself in this crystal, by perhaps 0.66 eV, which would lower the zero-phonon line by as much. In our tests in GaN, this method's emission peaks were 0.15 to 0.9 eV too low.", "At a charge of +1 and −1 at least one starting structure didn't settle, or rearranged the whole cell, and is left out. At a charge of −1 or above, the vacancy's holes can bond the anions around it in many ways. So further starting structures brought those anions together, or moved one towards the empty site. The most promising new structures, if any, were also relaxed in r²SCAN, and count where it finds them clearly lower. A still lower one isn't ruled out.", "The closed shell at a charge of +1 came out unstable beside a stable open one, from whose structure it wasn't started. So a lower form or spin of it may have been missed, and its energy and levels aren't settled. The closed shell at a charge of −1 came out unstable beside a stable open one, from whose structure it wasn't started. So a lower form or spin of it may have been missed, and its energy and levels aren't settled. By this method a hole also traps itself in the perfect crystal, by 0.90 eV, so no more than the rest of its depth binds it to the defect.", "These numbers aren't settled, and are only for information. The charges that came out stable are +3, +2, 0, −2 and −3. With the Fermi level at the valence-band top, the formation energy came out at 3.94 eV at a charge of +1 and 7.30 eV at −1. Counted from the valence-band top, the runs put the level (+2/0) at 1.44 eV and the level (0/−2) at 1.75 eV.", "F₂ and O₂ are taken as no richer than at 1000 K and 1 bar, and all else is at 0 K. With the Fermi level less than 2.96 eV below the conduction-band bottom its energy is below zero, so it would form until it had pushed the Fermi level back.", "The size correction reaches 2.2 eV, so the energy at a charge of −3 is less sure. By this method, the last hole at a charge of +3 is bound hardly more deeply, if at all, than one that traps itself in the perfect crystal, which gains 0.90 eV with its self-interaction avoided. So it may belong or pass to the host, and that charge may not be stable. Its structure at a charge of −1 isn't described here, and may differ by bonds that are broken or made. Only the nearest neighbours are listed, so longer bonds may be left out. HSE06 often makes so wide a gap too narrow, by a few tenths of an eV or, in the widest, by over 2 eV, so levels may lie further from one edge or both than is given, and one just inside the true gap may be missed. The edges' error also passes into the formation energies of charged states, and of those with a shallow or localised carrier.", "The remaining notes are on the crystal's structure and ground state.", "The crystal lies 17 meV per atom above another structure of this formula, a measured one (COD 2106385) in space group R-3m."]}, "run_times": {"this_property": ["Our DFT code, r²SCAN single point (6 atoms, 108 k-points): 4 s on 4 vCPUs (AMD EPYC).", "Our DFT code, HSE06 single point with band energies (6 atoms, 64 k-points, bands at 4 k-points): 15 s on 16 vCPUs (AMD EPYC).", "Our DFT code, r²SCAN single point with band energies (6 atoms, 216 k-points, bands at 4 k-points): 5 s on 4 vCPUs (AMD EPYC).", "Our DFT code, r²SCAN DFPT Γ-point phonons, permittivity and Born charges with their ground state (6 atoms, 108 k-points, further k-points of its own for the field's response): 17 s on 4 vCPUs (AMD EPYC).", "pydefect, finite-size charge corrections, 61 runs: 2 to 3 s each on 4 vCPUs, summing to 2.2 min.", "Its runs, timed or not, include those on the perfect crystal, and any on an element, but not those behind its hull of competing phases."]}}